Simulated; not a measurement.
{"formula": "Mg5PdZn4", "space_group": "P4/mmm", "property": "electric field gradients and quadrupole couplings", "method": {"name": "r²SCAN", "program": "dft", "known_error": "In our tests on 74 crystals, 83 quadrupole couplings of various elements lay typically 10% from the measured ones, and within 25% four times in five, though small ones can be far off."}, "caution": "Some of these results are doubtful; see the notes after them.", "structure": {"cell": {"a": 3.237, "c": 16.235}, "sites": [["Mg", "1a", 0, 0, 0], ["Mg", "2g", 0, 0, 0.2041], ["Mg", "2g", 0, 0, 0.408], ["Pd", "1d", 0.5, 0.5, 0.5], ["Zn", "2h", 0.5, 0.5, 0.1012], ["Zn", "2h", 0.5, 0.5, 0.3079]], "relaxed_in": "r²SCAN", "starting_structure": "a calculated one from the Alexandria database"}, "values": {"sites": null}, "ground_state": {"method": "r²SCAN", "program": "dft", "energy_above_hull_meV_per_atom": 56, "magnetic_order": "none"}, "notes_on_the_results": {"notes": ["The gradients are for atoms at rest. Vzz is the tensor's principal value of largest size, in 10²¹ V/m², and η its asymmetry. C_Q is the size of eQVzz/h, for ⁶⁷Zn, which has spin 5/2 and Q = +122 mb (Stone, IAEA, INDC(NDS)-0833, 2021). A site's number counts its element's sites in the structure's order. None is given as a value, since a gradient at Zn didn't settle.", "The gradient at Zn1 didn't settle, since its Vzz of about 0.00 changes by 0.09 on a coarser mesh of k-points.", "At Zn2, Vzz = −0.61 along c (towards a neighbouring Pd) and η = 0, so ⁶⁷Zn has C_Q = 1.81 MHz and its highest NQR line at 0.544 MHz.", "Vzz at other sites: Mg1 +0.13, Mg2 −0.13, Mg3 +0.24, Pd +1.20.", "At another element's site that isn't called unsure, a coarser mesh of k-points may change the gradient by up to a quarter, or by 0.04 × 10²¹ V/m² where it is small."]}, "run_times": {"this_property": ["r²SCAN single point with electric field gradients, 2 runs (10 atoms): 10 s (1,176 k-points) and 21 s (2,352 k-points) on 16 vCPUs (AMD EPYC)."]}}